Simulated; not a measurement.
{"material": "amorphous Zr₀.₉Mg₀.₁O₁.₉ on monolayer MoS₂", "family": "amorphous insulators on monolayer channels", "design": {"channel": "MoS2", "host": "Zr", "guest": "Mg", "share": 0.1, "nitrogen": 0}, "what": "one periodic stack of amorphous Zr₀.₉Mg₀.₁O₁.₉ and monolayer MoS₂, with two interfaces", "formula": "Mg4Mo12Zr35H8O78S24", "method": "A stack is periodic, with one perfect trigonal prismatic sheet of 12 formula units between the two faces of a film of the insulator. The film was melted and quenched alone by the learned potential PET-MAD, with every mass set to 25 u, and four hydrogens on each face, which extra anions balance (two H₂O in an oxide). Restraints kept it within 21 Å, the anions apart, and each hydrogen on an anion near its face. That potential, with D3's dispersion, laid the sheet on the film and set the stack's height. Then r²SCAN+rVV10 relaxed its atoms for up to about eight steps at Γ, and r²SCAN at one other k-point lined up the sheet and the film's middle by the potentials at their atoms. The insulator's edges are medians over 6 cells of the glass alone, which PET-MAD quenched and r²SCAN relaxed. They are from PBE0 with 1/ε∞ of exact exchange, in one snapshot of PET-MAD's zero-point and 300 K vibrations. The sheet is cut from the 2H crystal, as r²SCAN+rVV10 relaxes that. Its edges are the free sheet's in HSE06, each moved as spin–orbit coupling moves r²SCAN's. The code is our DFT code, but for the crystal, the spin–orbit shifts and the glass's ε∞, which are VASP's.", "check_against_measurements": {"summary": "This method failed its check, against 20 barriers for holes by photoemission on MoS₂ and WS₂ of one or more layers. A change of insulator was 1.31 eV off (root mean square), where 0.5 was allowed and predicting no change gives 1.28. The values were 1.0 eV off, and the worst, one each of TiO₂ and ZnO, 2.5 eV. Three changes of channel on silica were 0.95 eV off, against 0.57. Six conduction edges by internal photoemission were from 0.4 eV too low to 1.4 eV too high. These figures are from before hydrogen was tethered to the anions in the melt. The channel's gap, which the barrier for electrons subtracts, is unchecked, as are the density, the permittivity and the bonds.", "properties": {}}, "caveats": ["The barriers rest on the dipoles of the film's faces, which the potential and the assumed amount of hydrogen set, and the standard errors leave that out. The potential feels no long-range field, and nothing keeps a film unpolarised. So a stack's barriers are for the film's middle, between faces whose own can differ by 2 eV. An insulator that is grown on a sheet may meet it quite differently, and its screening of the sheet's gap isn't included.", "A stack has a gap if r²SCAN gives it over 0.3 eV at its one k-point. The others are averaged in, and the mean is unsound if they are the majority.", "By our own rule, a cell is partly crystallised if its cations' strongest Bragg peak is over half a perfect crystal's. Glassy ones have 0.15 to 0.4 of it, and some lie between.", "The hybrid's gaps of these glasses can miss those of real films by about 2 eV either way. Silica's is 9.9 eV against a measured 8.9 (Afanas'ev and Stesmans, 2000).", "The quick quench leaves defects in some films, such as molecules of water, or silicon with under four anions."], "against_photoemission": "This very pair wasn't compared. In the check's ZrO₂ on monolayer MoS₂, the barrier for holes is 1.51 eV below one group's measured value. In the check's ZrO₂ on multilayer MoS₂, the barrier for holes is 0.23 eV above one group's measured value. Those two groups' measurements conflict by about 1.7 eV, once the calculated change with thickness is allowed for. This design may miss by another amount.", "this_stack": {"electron_barrier_ev": 1.879, "hole_barrier_ev": 1.552, "r2scan_gap_at_one_k_point_ev": 2.098}, "mean_of_all_stacks": {"electron_barrier_ev": 2.022, "hole_barrier_ev": 1.409, "percent_with_a_gap": 100.0}, "partly_crystallised": false, "strongest_bragg_peak_of_the_cations": 0.29, "closest_pair_across_without_hydrogen": {"atoms": "S–O", "angstrom": 3.01}, "hydrogens_on_no_anion": 0, "oxygens_with_two_or_more_hydrogens": 1, "quench_ps": 14.1, "structure_from_learned_potential": {"lattice_angstrom": [[11.0, 0.0, 0.0], [-5.5, 9.526, 0.0], [0.0, 0.0, 25.288]], "sites_fractional": [["Mo", 0.158, 0.6641, 0.0585], ["S", 0.8257, 0.3319, 0.9966], ["S", 0.8256, 0.332, 0.1197], ["Mo", 0.3229, 0.9968, 0.0588], ["S", 0.9923, 0.6644, 0.9968], ["S", 0.9917, 0.6655, 0.1196], ["Mo", 0.158, 0.1644, 0.0582], ["S", 0.8254, 0.8309, 0.9962], ["S", 0.8258, 0.8319, 0.119], ["Mo", 0.3241, 0.4975, 0.0581], ["S", 0.9929, 0.166, 0.9964], ["S", 0.9914, 0.1644, 0.1194], ["Mo", 0.4903, 0.8302, 0.0578], ["S", 0.158, 0.4982, 0.9969], ["S", 0.1581, 0.4978, 0.1198], ["Mo", 0.4907, 0.3315, 0.059], ["S", 0.1585, 0.9982, 0.9965], ["S", 0.1565, 0.9978, 0.1197], ["Mo", 0.6581, 0.6648, 0.058], ["S", 0.3251, 0.3311, 0.9971], ["S", 0.3235, 0.3315, 0.1199], ["Mo", 0.8265, 0.9984, 0.0574], ["S", 0.4908, 0.664, 0.9964], ["S", 0.4908, 0.6639, 0.1192], ["Mo", 0.6588, 0.1668, 0.058], ["S", 0.3236, 0.8309, 0.9969], ["S", 0.3247, 0.8309, 0.1202], ["Mo", 0.8255, 0.498, 0.0583], ["S", 0.4893, 0.1637, 0.9982], ["S", 0.491, 0.1645, 0.1202], ["Mo", 0.9921, 0.8314, 0.0578], ["S", 0.6579, 0.4971, 0.997], ["S", 0.6588, 0.4994, 0.1199], ["Mo", 0.9919, 0.3315, 0.0582], ["S", 0.6579, 0.9988, 0.9966], ["S", 0.6591, 0.9996, 0.1176], ["O", 0.0093, 0.9598, 0.4903], ["O", 0.7672, 0.4624, 0.3446], ["O", 0.5066, 0.3352, 0.6785], ["O", 0.5922, 0.9057, 0.3372], ["O", 0.9839, 0.7763, 0.3805], ["Zr", 0.559, 0.1493, 0.8293], ["Zr", 0.074, 0.1634, 0.6799], ["O", 0.4234, 0.791, 0.5544], ["Zr", 0.715, 0.5468, 0.5153], ["Zr", 0.8285, 0.2778, 0.7532], ["Zr", 0.7798, 0.6449, 0.3625], ["O", 0.3683, 0.9118, 0.4082], ["Zr", 0.7585, 0.8846, 0.4695], ["O", 0.8509, 0.6318, 0.7672], ["Zr", 0.111, 0.1151, 0.4323], ["O", 0.8276, 0.0597, 0.5211], ["O", 0.1809, 0.8273, 0.313], ["Zr", 0.5448, 0.179, 0.6455], ["O", 0.3725, 0.0438, 0.872], ["O", 0.6615, 0.537, 0.5974], ["O", 0.5751, 0.6476, 0.3226], ["O", 0.1978, 0.5068, 0.4669], ["O", 0.3438, 0.4959, 0.5596], ["O", 0.1379, 0.5468, 0.6702], ["Zr", 0.0211, 0.099, 0.5572], ["O", 0.5446, 0.2221, 0.4113], ["Zr", 0.2296, 0.0092, 0.82], ["O", 0.0058, 0.5435, 0.4124], ["O", 0.4913, 0.4114, 0.5172], ["Zr", 0.1626, 0.7484, 0.3862], ["O", 0.8971, 0.3784, 0.5675], ["Zr", 0.3199, 0.4229, 0.4819], ["O", 0.4533, 0.1048, 0.3117], ["Zr", 0.71, 0.4853, 0.7218], ["O", 0.949, 0.9166, 0.6878], ["O", 0.6904, 0.8773, 0.7331], ["O", 0.2933, 0.0089, 0.501], ["O", 0.4261, 0.5469, 0.6515], ["O", 0.7475, 0.7462, 0.5261], ["Zr", 0.8583, 0.8148, 0.7587], ["O", 0.9024, 0.0262, 0.304], ["O", 0.4167, 0.3724, 0.3166], ["O", 0.7012, 0.6603, 0.6942], ["Zr", 0.3989, 0.8798, 0.4915], ["O", 0.686, 0.3432, 0.5007], ["O", 0.3714, 0.0135, 0.6633], ["Zr", 0.409, 0.9201, 0.7318], ["O", 0.8944, 0.1554, 0.7163], ["O", 0.1861, 0.7942, 0.7113], ["O", 0.7423, 0.546, 0.4368], ["O", 0.1419, 0.5816, 0.5701], ["O", 0.3952, 0.0917, 0.7664], ["Mg", 0.1353, 0.4653, 0.3879], ["O", 0.8963, 0.0397, 0.4168], ["O", 0.2041, 0.091, 0.7024], ["O", 0.357, 0.6502, 0.7602], ["O", 0.558, 0.0784, 0.4995], ["O", 0.2353, 0.8, 0.8035], ["O", 0.3309, 0.2477, 0.4426], ["O", 0.284, 0.654, 0.3689], ["O", 0.8892, 0.3196, 0.4663], ["Zr", 0.5383, 0.0502, 0.3664], ["Zr", 0.9186, 0.1713, 0.3557], ["Zr", 0.7081, 0.8437, 0.2903], ["O", 0.6402, 0.2801, 0.8898], ["O", 0.1941, 0.2191, 0.6088], ["O", 0.7154, 0.7683, 0.4043], ["O", 0.9299, 0.6295, 0.5319], ["Zr", 0.5195, 0.6819, 0.7112], ["Zr", 0.1645, 0.6126, 0.748], ["O", 0.6702, 0.1206, 0.6052], ["Zr", 0.0495, 0.9251, 0.3092], ["O", 0.443, 0.7978, 0.6725], ["O", 0.7326, 0.8145, 0.8251], ["Zr", 0.436, 0.3975, 0.6012], ["O", 0.4685, 0.2255, 0.5798], ["O", 0.214, 0.3278, 0.7195], ["Zr", 0.0953, 0.8443, 0.5268], ["O", 0.9206, 0.1194, 0.6205], ["Zr", 0.798, 0.7483, 0.6196], ["O", 0.75, 0.1903, 0.3738], ["Zr", 0.9779, 0.5274, 0.6248], ["Mg", 0.3085, 0.9758, 0.2659], ["Mg", 0.3871, 0.2179, 0.3658], ["O", 0.135, 0.238, 0.5011], ["Zr", 0.1388, 0.9003, 0.6584], ["Zr", 0.4897, 0.7073, 0.3854], ["Zr", 0.3276, 0.6445, 0.6071], ["O", 0.5177, 0.491, 0.7626], ["O", 0.4396, 0.5337, 0.4223], ["O", 0.0026, 0.4458, 0.776], ["Zr", 0.7688, 0.3747, 0.4137], ["O", 0.1945, 0.8479, 0.591], ["O", 0.0037, 0.3753, 0.3248], ["O", 0.1622, 0.0099, 0.2486], ["O", 0.6629, 0.3208, 0.7731], ["O", 0.6832, 0.8368, 0.6262], ["O", 0.1102, 0.2761, 0.3907], ["O", 0.2726, 0.2081, 0.8148], ["O", 0.1796, 0.0669, 0.3656], ["O", 0.7551, 0.1563, 0.8164], ["O", 0.9449, 0.6833, 0.6475], ["O", 0.844, 0.7656, 0.2924], ["O", 0.5083, 0.9447, 0.8019], ["O", 0.1733, 0.746, 0.4767], ["Mg", 0.687, 0.9571, 0.8031], ["Zr", 0.0373, 0.5159, 0.4973], ["Zr", 0.3484, 0.271, 0.7441], ["O", 0.619, 0.0908, 0.7069], ["O", 0.9999, 0.9125, 0.589], ["Zr", 0.759, 0.2008, 0.5298], ["O", 0.5537, 0.8431, 0.4534], ["O", 0.6437, 0.848, 0.2205], ["O", 0.0215, 0.917, 0.8043], ["O", 0.808, 0.3934, 0.6801], ["Zr", 0.7307, 0.0168, 0.6621], ["Zr", 0.4631, 0.2087, 0.4927], ["H", 0.9439, 0.4118, 0.3144], ["H", 0.6521, 0.9048, 0.1902], ["H", 0.3988, 0.3488, 0.2797], ["H", 0.4755, 0.4774, 0.3184], ["H", 0.5786, 0.2738, 0.9179], ["H", 0.7678, 0.8036, 0.8585], ["H", 0.5233, 0.5093, 0.8001], ["H", 0.3015, 0.8076, 0.8304]]}, "structure_after_r2scan": {"lattice_angstrom": [[11.0, 0.0, 0.0], [-5.5, 9.526, 0.0], [0.0, 0.0, 25.288]], "sites_fractional": [["Mo", 0.1441, 0.6545, 0.037], ["S", 0.81, 0.3213, 0.9751], ["S", 0.8117, 0.3221, 0.099], ["Mo", 0.3103, 0.9875, 0.0376], ["S", 0.9775, 0.6545, 0.9752], ["S", 0.9777, 0.6549, 0.0988], ["Mo", 0.1443, 0.1545, 0.0369], ["S", 0.8109, 0.8212, 0.9752], ["S", 0.8115, 0.8221, 0.0988], ["Mo", 0.3108, 0.4879, 0.0369], ["S", 0.9778, 0.1547, 0.9749], ["S", 0.9777, 0.1547, 0.0985], ["Mo", 0.4771, 0.8211, 0.0371], ["S", 0.1442, 0.4882, 0.975], ["S", 0.1439, 0.4875, 0.0986], ["Mo", 0.4779, 0.3218, 0.0376], ["S", 0.1447, 0.9877, 0.9751], ["S", 0.1434, 0.988, 0.0989], ["Mo", 0.6442, 0.6551, 0.0374], ["S", 0.3116, 0.3212, 0.9751], ["S", 0.3103, 0.3213, 0.0988], ["Mo", 0.8114, 0.9883, 0.0368], ["S", 0.4777, 0.6549, 0.9752], ["S", 0.4769, 0.6543, 0.0988], ["Mo", 0.6446, 0.1553, 0.0376], ["S", 0.3107, 0.8216, 0.9753], ["S", 0.3104, 0.8205, 0.0991], ["Mo", 0.8109, 0.4882, 0.0372], ["S", 0.477, 0.1535, 0.977], ["S", 0.4774, 0.1548, 0.0995], ["Mo", 0.9777, 0.8215, 0.037], ["S", 0.6446, 0.4892, 0.976], ["S", 0.6447, 0.4889, 0.0992], ["Mo", 0.9773, 0.3213, 0.0368], ["S", 0.6439, 0.9886, 0.9753], ["S", 0.6446, 0.9876, 0.0986], ["O", 0.0251, 0.9629, 0.4991], ["O", 0.7705, 0.4653, 0.3522], ["O", 0.5118, 0.3394, 0.6823], ["O", 0.6011, 0.9068, 0.3441], ["O", 0.992, 0.7812, 0.3872], ["Zr", 0.553, 0.162, 0.8276], ["Zr", 0.0786, 0.1699, 0.687], ["O", 0.4289, 0.801, 0.5632], ["Zr", 0.7223, 0.5441, 0.5239], ["Zr", 0.8309, 0.2853, 0.7554], ["Zr", 0.7875, 0.6488, 0.3701], ["O", 0.3721, 0.9191, 0.4162], ["Zr", 0.7653, 0.8854, 0.4781], ["O", 0.8462, 0.636, 0.7718], ["Zr", 0.1152, 0.1135, 0.4389], ["O", 0.8384, 0.0621, 0.5273], ["O", 0.1851, 0.8253, 0.3199], ["Zr", 0.5383, 0.1753, 0.651], ["O", 0.3682, 0.038, 0.8684], ["O", 0.6695, 0.5412, 0.6055], ["O", 0.5857, 0.6522, 0.3285], ["O", 0.2086, 0.5089, 0.4724], ["O", 0.365, 0.5105, 0.564], ["O", 0.1518, 0.5935, 0.6786], ["Zr", 0.0343, 0.1068, 0.5642], ["O", 0.5534, 0.2262, 0.418], ["Zr", 0.2254, 0.9823, 0.8138], ["O", 0.0176, 0.5471, 0.4182], ["O", 0.5016, 0.4138, 0.5227], ["Zr", 0.1697, 0.7515, 0.3938], ["O", 0.9092, 0.3833, 0.5735], ["Zr", 0.3288, 0.4234, 0.4878], ["O", 0.4607, 0.1041, 0.3192], ["Zr", 0.7258, 0.4995, 0.7183], ["O", 0.9486, 0.9256, 0.6951], ["O", 0.6826, 0.878, 0.7392], ["O", 0.307, 0.0037, 0.5188], ["O", 0.4243, 0.5468, 0.6597], ["O", 0.7636, 0.7486, 0.5333], ["Zr", 0.8524, 0.8193, 0.7653], ["O", 0.9075, 0.0266, 0.311], ["O", 0.4268, 0.37, 0.3218], ["O", 0.6977, 0.6701, 0.6988], ["Zr", 0.4087, 0.8812, 0.498], ["O", 0.694, 0.3434, 0.5086], ["O", 0.3658, 0.0016, 0.6634], ["Zr", 0.4253, 0.9196, 0.7323], ["O", 0.8951, 0.1558, 0.722], ["O", 0.197, 0.8342, 0.7368], ["O", 0.7613, 0.5527, 0.4458], ["O", 0.1528, 0.5681, 0.5749], ["O", 0.4084, 0.1016, 0.7649], ["Mg", 0.1474, 0.4683, 0.3931], ["O", 0.9013, 0.0363, 0.4235], ["O", 0.2099, 0.0961, 0.706], ["O", 0.3536, 0.6829, 0.7636], ["O", 0.5711, 0.0803, 0.5027], ["O", 0.179, 0.7561, 0.8309], ["O", 0.3347, 0.2379, 0.4519], ["O", 0.296, 0.6609, 0.3764], ["O", 0.8969, 0.3208, 0.4712], ["Zr", 0.5462, 0.0517, 0.3739], ["Zr", 0.9242, 0.1719, 0.3629], ["Zr", 0.7147, 0.8472, 0.2942], ["O", 0.5815, 0.3213, 0.8745], ["O", 0.207, 0.2341, 0.6147], ["O", 0.7176, 0.7624, 0.414], ["O", 0.9387, 0.6276, 0.545], ["Zr", 0.5148, 0.6769, 0.7205], ["Zr", 0.1545, 0.629, 0.7623], ["O", 0.6726, 0.125, 0.6109], ["Zr", 0.0566, 0.9261, 0.3154], ["O", 0.4621, 0.8044, 0.675], ["O", 0.7377, 0.8312, 0.833], ["Zr", 0.4381, 0.4001, 0.6079], ["O", 0.4719, 0.229, 0.5853], ["O", 0.216, 0.3317, 0.7269], ["Zr", 0.1058, 0.8445, 0.5377], ["O", 0.9322, 0.1326, 0.6256], ["Zr", 0.804, 0.7555, 0.6251], ["O", 0.7573, 0.1943, 0.3787], ["Zr", 0.9955, 0.5541, 0.6265], ["Mg", 0.3155, 0.9727, 0.2741], ["Mg", 0.3928, 0.218, 0.3737], ["O", 0.1408, 0.2424, 0.5065], ["Zr", 0.1344, 0.8989, 0.6701], ["Zr", 0.4994, 0.7059, 0.3918], ["Zr", 0.3343, 0.6497, 0.6144], ["O", 0.5136, 0.4991, 0.7696], ["O", 0.4382, 0.5226, 0.4242], ["O", 0.0051, 0.443, 0.7817], ["Zr", 0.7753, 0.3766, 0.4206], ["O", 0.1628, 0.7983, 0.6069], ["O", 0.014, 0.3753, 0.3311], ["O", 0.17, 0.0068, 0.2547], ["O", 0.6708, 0.3329, 0.7694], ["O", 0.7013, 0.8544, 0.6256], ["O", 0.1162, 0.2752, 0.3975], ["O", 0.2652, 0.188, 0.8162], ["O", 0.1864, 0.0684, 0.3721], ["O", 0.7457, 0.1654, 0.8203], ["O", 0.9352, 0.6862, 0.6635], ["O", 0.8506, 0.7688, 0.2991], ["O", 0.4993, 0.946, 0.8045], ["O", 0.1781, 0.7467, 0.4853], ["Mg", 0.6813, 0.9642, 0.8095], ["Zr", 0.047, 0.5149, 0.5031], ["Zr", 0.3532, 0.2751, 0.7518], ["O", 0.623, 0.095, 0.7103], ["O", 0.0195, 0.9232, 0.5988], ["Zr", 0.7712, 0.2058, 0.5378], ["O", 0.5591, 0.8394, 0.4604], ["O", 0.6517, 0.8594, 0.224], ["O", 0.0206, 0.9208, 0.8071], ["O", 0.8309, 0.4082, 0.6828], ["Zr", 0.7379, 0.0223, 0.6661], ["Zr", 0.4718, 0.2069, 0.5008], ["H", 0.9566, 0.4128, 0.3185], ["H", 0.6764, 0.8867, 0.1876], ["H", 0.4278, 0.3471, 0.2851], ["H", 0.4807, 0.4744, 0.324], ["H", 0.5003, 0.2948, 0.8966], ["H", 0.7774, 0.8276, 0.8665], ["H", 0.5415, 0.5117, 0.8064], ["H", 0.2434, 0.7652, 0.8586]]}, "definitions": "The barrier for holes is the channel's valence edge less the insulator's, and that for electrons is the insulator's conduction edge less the channel's. By our own rule, the glass's valence edge passes over one filled level for every 20 anions, which in oxides usually puts it 0.2 to 0.7 eV under the highest, and with nitrogen can put it further. Its conduction edge passes over up to as many empty levels that are spread over fewer than ten atoms.", "run_times": ["r²SCAN and HSE06 on the channel in our DFT code, 2 runs (3 to 12 atoms): 8 to 30 s each on 16 vCPUs (AMD EPYC, Intel Xeon).", "melt, quench and vibrations of the glass with PET-MAD, 6 runs (104 atoms): 2,527 to 2,628 s each on 4 vCPUs (AMD EPYC).", "r²SCAN relaxation of the glass in our DFT code, 6 runs (104 atoms): 164 to 568 s each on 16 vCPUs (AMD EPYC).", "levels of the glass in our DFT code, once with HSE06 and twice with dielectric-dependent PBE0, 6 runs (104 atoms): 197 to 679 s each on 16 vCPUs (AMD EPYC, Intel Xeon).", "melt and quench of the film with PET-MAD, 16 runs (125 atoms): 1,475 to 3,517 s each on 4 vCPUs (AMD EPYC).", "relaxation of the sheet on the film with PET-MAD and D3, 16 runs (161 atoms): 392 to 826 s each on 4 vCPUs (AMD EPYC).", "r²SCAN+rVV10 relaxation of the stack in our DFT code, 16 runs (161 atoms): 52 to 155 s each on 16 vCPUs (AMD EPYC, Intel Xeon)."]}